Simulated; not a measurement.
{"formula": "CaTiO3", "space_group": "Pm-3m", "property": "surface energy and band edges", "of": {"face": "(1 0 0)", "termination": "half a plane of CaO, with TiO2 at 1.93 Å beneath it as cut"}, "method": {"name": "r²SCAN on a slab", "program": "dft"}, "notes": ["The cut leaves half of one plane on each side, and a face that ends in a whole plane can have very different values.", "The cut breaks 40.4 Ca–O (2.72 Å) and 6.7 Ti–O (1.93 Å) bonds per nm², for the two new faces together.", "The slab is bare and stoichiometric. A learned potential (PET-OMat) chose its cut and starting positions, from which r²SCAN relaxed it, with its middle held.", "The remaining notes are on the crystal's structure and ground state.", "The gap in r²SCAN is typically 20 to 30% too narrow, by our tests."], "caution": "Some of these results are doubtful; see the notes after them.", "values": {"surface_energy_J_per_m2": null, "ionisation_energy_eV": null, "electron_affinity_eV": null}, "structure": {"cell": {"a": 3.852}, "sites": [["Ca", "1a", 0, 0, 0], ["Ti", "1b", 0.5, 0.5, 0.5], ["O", "3c", 0, 0.5, 0.5]], "relaxed_in": "r²SCAN", "starting_structure": "a calculated one from the Materials Project", "slab": {"atoms": 60, "thickness_A": 23.1, "surface_cell": {"a": 3.85, "b": 7.7, "gamma": 90.0}}}, "ground_state": {"method": "r²SCAN", "program": "dft", "energy_above_hull_meV_per_atom": 66, "magnetic_order": "none"}, "notes_on_the_results": {"notes": ["More than 3.5 Å below the face, neighbouring atoms move 1.0 Å against each other as the slab relaxes, so it may no longer be a piece of this crystal. So its figures are unreliable, and none is given as a value.", "The remaining notes are on the crystal's structure and ground state.", "The crystal lies 66 meV per atom above another structure of this formula, a measured one (COD 1567488) in space group Pnma."], "on_the_method": {"known_error": "None applies, since it gives no value."}}, "run_times": {"this_property": ["The learned potential PET-OMat, first guess at the structure, which DFT may not use (5 atoms): 8 s on 4 vCPUs (AMD EPYC).", "The learned potential PET-OMat, screening and relaxations of candidate slabs, 3 runs (at most 128 atoms): from 84 s (1 face) to 3.4 min (7 faces) on 16 vCPUs (AMD EPYC), summing to 6.8 min.", "r²SCAN single point, 10 runs: from 6 s (5 atoms, 252 k-points) to 1.9 min (40 atoms, 18 k-points, cell with vacuum) on 4 vCPUs (Intel Xeon), summing to 7.3 min.", "r²SCAN single point, 7 runs (cell with vacuum): from 21 s (60 atoms, 9 k-points) to 60 s (90 atoms, 9 k-points) on 16 vCPUs (Intel Xeon), summing to 4.6 min.", "r²SCAN relaxation in a fixed cell (20 atoms, 25 k-points, cell with vacuum, 5 steps): 39 s on 4 vCPUs (Intel Xeon).", "r²SCAN relaxation in a fixed cell, 8 runs (cell with vacuum): from 17 s (30 atoms, 25 k-points, 6 steps) to 2.3 min (60 atoms, 15 k-points, 12 steps) on 16 vCPUs (Intel Xeon), summing to 8.9 min.", "r²SCAN single point with band energies, 5 runs (cell with vacuum): from 22 s (30 atoms, 36 k-points, bands at 23 k-points) to 2.3 min (90 atoms, 9 k-points, bands at 16 k-points) on 16 vCPUs (Intel Xeon), summing to 6.1 min.", "r²SCAN single point with band energies, 2 runs (5 atoms, bands at 1 k-point): 4 s (256 k-points) and 5 s (108 k-points) on 4 vCPUs (Intel Xeon).", "HSE06 single point (5 atoms, 256 k-points): 6 s on 16 vCPUs (AMD EPYC).", "HSE06 single point, 3 runs (cell with vacuum): from 41 s (20 atoms, 16 k-points) to 3.1 min (60 atoms, 4 k-points) on 16 vCPUs (Intel Xeon), summing to 5.0 min.", "r²SCAN relaxation in a fixed cell (40 atoms, 15 k-points, cell with vacuum, 7 steps): 2.5 min on 4 vCPUs (Intel Xeon Platinum 8488C).", "r²SCAN single point, 2 runs: 4 s (10 atoms, 126 k-points) and 67 s (40 atoms, 18 k-points, cell with vacuum) on 4 vCPUs (Intel Xeon 6975P-C).", "Together these used 9.2 vCPU-hours.", "These runs were for 5 cuts of its faces together."]}}